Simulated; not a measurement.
{"formula": "SrCo2P2N", "space_group": "I4/mmm", "property": "magnetic ground state among collinear orders", "method": {"name": "r²SCAN", "program": "dft", "known_error": "On metals of V to Ni other than oxides and halides in our tests, it told rightly whether a magnet has a net moment or is an antiferromagnet in 82 of 96, made strong magnets' net moments 14% too large on average, and gave moments to 13 of 22 that have no magnetic order. Its competing phases and elements may have used any of our builds. Put on one zero, their energies agreed within 0.13 meV per atom in nine of ten, but about one magnetic run in fifty ended in another state."}, "notes": ["The moments are spins alone, and a site's is that within a sphere whose radius is about 0.4 of its atom's shortest bond.", "The polarisation is averaged over about 0.1 eV.", "Moments that are too large can reverse the polarisation's sign, as they do in iron.", "In our tests r²SCAN made most magnetic metals' net moments too large, a few by over half. A weak moment can be several times too large, and even a large one may not be real."], "caution": "Some of these results are doubtful; see the notes after them.", "values": {"magnetic_order": "ferromagnetic", "kind_of_order_is_decided_in_this_method": false, "net_moment_μB_per_formula_unit": 0.56, "magnetisation_T": 0.081, "site_moments_μB": {"Co": 0.35}, "spin_polarisation_at_fermi_level_percent": 43, "list_of_orders": [{"order": "parallel spins", "energy_meV_per_magnetic_atom": 0}, {"order": "spins opposed in none of the Co–Co pairs at 2.66 Å and all at 5.66 Å", "energy_meV_per_magnetic_atom": 2.1}, {"order": "spins opposed in half of the Co–Co pairs at 2.66 Å and all at 5.66 Å", "energy_meV_per_magnetic_atom": 9.3}, {"order": "spins opposed in half of the Co–Co pairs at 2.66 Å and none at 5.66 Å", "energy_meV_per_magnetic_atom": 9.7}]}, "structure": {"cell": {"a": 3.762, "c": 11.327}, "sites": [["Sr", "2a", 0, 0, 0], ["Co", "4d", 0, 0.5, 0.25], ["P", "4e", 0, 0, 0.3492], ["N", "2b", 0, 0, 0.5]], "relaxed_in": "r²SCAN", "starting_structure": "a calculated one, made by putting other elements into a structure from the Materials Project or the Crystallography Open Database and relaxing it with the learned potential PET-OMat"}, "ground_state": {"method": "r²SCAN", "program": "dft", "energy_above_hull_meV_per_atom": 39}, "notes_on_the_results": {"notes": ["By their coarse meshes of k-points, the list's energies can be several meV off.", "The magnetic order is undecided, since the lowest states are too close to rank with confidence. One of them has opposed spins and no net moment, and the values are for another. DFT often gives a metal weak moments that the real one lacks, so this one's may not be real.", "This is the lowest state found from nine collinear starts. The list's distances and energies, per Co, are from rougher runs with fewer k-points, on the structure relaxed from parallel spins. With the full k-points, and relaxed only where that promised a gain, the best other state lies 2.8 meV per Co higher. The list leaves out the state without moments, which lies at +16.2."]}}